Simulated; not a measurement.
{"formula": "Sr2LaIr9", "space_group": "R-3m", "property": "Bader charges", "method": {"name": "r²SCAN, with Bader's analysis of the density", "program": "our DFT code", "known_error": "In our tests on over 100 crystals, our DFT code's and VASP's mean charges of an element differed by 0.01 e in the median, and by about 0.3 e at most, in perchlorates, where our DFT code's match a calculation with all the electrons."}, "notes": ["Sites are numbered by element in the order of the structure's list, and are given only where an element's atoms differ by 0.05 e or more.", "A Bader charge is not an oxidation state: in a salt it's usually smaller, and in an alloy it also counts how the atoms share the space.", "Our own script averages the atoms' charges, and gives any maximum of the density on a bond between two like atoms of a non-metal or metalloid to those atoms.", "Electrons between the atoms, as in an electride, count as an atom's unless the density has a maximum there.", "The values leave out spin–orbit coupling."], "caution": "The crystal's structure or ground state is in some doubt; see the notes after the results.", "structure": {"cell": {"a": 5.408, "c": 26.387}, "sites": [["Sr", "6c", 0, 0, 0.1421], ["La", "3a", 0, 0, 0], ["Ir", "3b", 0, 0, 0.5], ["Ir", "6c", 0, 0, 0.3306], ["Ir", "18h", 0.1622, 0.8378, 0.4127]], "relaxed_in": "r²SCAN", "starting_structure": "a calculated one from the Alexandria database"}, "values": {"mean_charges_e": {"Sr": 1.34, "La": 1.68, "Ir": -0.48}, "charges_of_unlike_sites_e": {"Ir1": -0.71, "Ir2": -0.29, "Ir3": -0.51}, "mean_basin_volumes_Å3": {"Sr": 16.1, "La": 19.1, "Ir": 19.1}}, "ground_state": {"method": "r²SCAN", "program": "our DFT code", "energy_above_hull_meV_per_atom": 50, "magnetic_order": "none"}, "notes_on_the_results": {"notes": ["The remaining notes are on the crystal's structure and ground state.", "Spin–orbit coupling takes the ground state's density of states at the Fermi level from 0.80 to 0.97 per eV per atom. So large a change may come from a sharp peak, and is then unreliable."]}, "run_times": {"this_property": ["Our DFT code, r²SCAN single point with Bader charges (12 atoms, 500 k-points): 40 s on 4 vCPUs (AMD EPYC)."]}}